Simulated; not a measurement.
{"formula": "Nb2RhPt", "space_group": "P4/mmm", "property": "orbital make-up of the electronic states", "method": {"name": "r²SCAN, with Löwdin's projections of the states", "program": "our DFT code", "known_error": "In our tests on 61 crystals, our DFT code and VASP agreed within 0.05 eV on a centre and 1 point on a share nine times in ten, but another choice of orbitals often changes a share by 10 to 60% of itself, and typically moves a centre by 0.1 eV, or by 0.3 for an early metal's d and 0.7 for a metal's p."}, "notes": ["Our DFT code projects the states on free atoms' orbitals, made orthogonal by Löwdin's method, and our own script averages over energy, so counts and shares are approximate.", "A shell's centre is the mean energy of the middle 80% of its filled states, over all its element's atoms, and its marks are the means around their 10% and 90% points. Its count includes its share of the bonds, so a formally empty shell has one too.", "Energies are from the Fermi level, and states are counted down to −12 eV, or −17 for Nb 4d. A shell may have gaps between its marks, so its centre is a mean and needn't be a level. Weight in a distant band can pull a mark far out, and the centre too.", "Densities of states are of both spins, and are converged to about 5%, except beside narrow peaks and in dips. Those at the Fermi level are averaged over about 0.1 eV, so beside a steep edge they take in its tail.", "The rest of the states lies in shells that aren't named, such as most elements' outer s, or in no orbital, as between the atoms. Most metals' empty p shells aren't projected on, so their neighbours' counts and shares take in part of that weight.", "These states are calculated without spin–orbit coupling, which would split Pt 5d."], "structure": {"cell": {"a": 3.987, "c": 3.995}, "sites": [["Nb", "2e", 0, 0.5, 0.5], ["Rh", "1a", 0, 0, 0], ["Pt", "1c", 0.5, 0.5, 0]], "relaxed_in": "r²SCAN", "starting_structure": "a calculated one from the Alexandria database"}, "values": {"filled_shells": {"Nb 4d": {"electrons_per_atom": 4.2, "centre_eV": -2.46, "lower_mark_eV": -5.4, "upper_mark_eV": -0.4}, "Rh 4d": {"electrons_per_atom": 8.2, "centre_eV": -2.91, "lower_mark_eV": -5.1, "upper_mark_eV": -1.2}, "Pt 5d": {"electrons_per_atom": 8.8, "centre_eV": -4.15, "lower_mark_eV": -5.4, "upper_mark_eV": -1.8}}, "states_at_the_fermi_level_per_eV_per_atom": 0.71, "mean_states_per_eV_per_atom_in_ranges_from_the_fermi_level": {"−1.5 to 0 eV": 0.99, "−0.3 to 0 eV": 0.76, "0 to 0.3 eV": 0.62, "0 to 1.5 eV": 0.71}, "shares_at_the_fermi_level_percent": {"Nb 4d": 66, "Rh 4d": 14, "Pt 5d": 8, "the rest": 12}, "states_at_the_fermi_level_per_eV_per_atom_of_its_element": {"Nb 4d": 0.95, "Rh 4d": 0.39, "Pt 5d": 0.22}}, "ground_state": {"method": "r²SCAN", "program": "our DFT code", "energy_above_hull_meV_per_atom": 0, "magnetic_order": "none"}, "notes_on_the_results": {"notes": ["Within 1.5 eV of the Fermi level the density of states, per eV and atom and averaged over about 0.1 eV, is highest (1.26) at −1.05 eV. Within 1.5 eV of the Fermi level it is lowest (0.54) at +0.30 eV."]}, "run_times": {"this_property": ["Our DFT code, r²SCAN single point with density of states (4 atoms, 9×9×9 k-mesh, 17×17×17 k-mesh for the density of states): 10 s on 4 vCPUs (AMD EPYC)."]}}